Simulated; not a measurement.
{"formula": "RbLiMn2Cl6", "space_group": "C2/c", "property": "orbital make-up of the electronic states", "method": {"name": "r²SCAN+U+rVV10 (U = 1.7 eV on Mn), with Löwdin's projections of the states", "program": "our DFT code", "known_error": "In our tests on eleven compounds of Cr to Ni, VASP's U, which acts on other orbitals than our DFT code's, gave the d states 1 to 9 points more of the valence edge, in one made the lowest empty state another band's, and moved the d states' centre up by up to 0.4 eV and the anion's p down by up to 0.6 in the five where those were compared, while another choice of orbitals often changes a share by 10 to 60% of itself."}, "notes": ["Our DFT code projects the states on free atoms' orbitals, made orthogonal by Löwdin's method, and our own script averages over energy, so counts and shares are approximate.", "A shell's centre is the mean energy of the middle 80% of its filled states, over all its element's atoms, and its marks are the means around their 10% and 90% points. Its count includes its share of the bonds, so a formally empty shell has one too.", "Energies are from the valence-band top, and states are counted down to −12 eV, or −17 for Rb 4p and Cl 3p. A shell may have gaps between its marks, so its centre is a mean and needn't be a level. Weight in a distant band can pull a mark far out, and the centre too.", "The U lowers the filled states of the shell that it acts on and raises the empty ones, so these figures depend on its size.", "The shares of the highest filled and the lowest empty state are means over any states that are degenerate with them. Those within 0.3 eV can differ, since a flatter band nearby can outweigh that state.", "The rest of the states lies in shells that aren't named, such as most elements' outer s, or in no orbital, as between the atoms. At the lowest empty state it is so large that the named shells are a poor description. Most metals' empty p shells aren't projected on, so their neighbours' counts and shares take in part of that weight.", "These states are calculated without spin–orbit coupling, which would split Rb 4p.", "The remaining notes are on the crystal's structure and ground state.", "In our tests on five chlorides and bromides, the gap in r²SCAN with a U was up to 1.5 eV too narrow.", "r²SCAN+U+rVV10 can choose the wrong magnetic order, or give one to a crystal that really has none."], "caution": "The crystal's structure or ground state is in some doubt; see the notes after the results.", "values": {"filled_shells": {"Rb 4p": {"electrons_per_atom": 6.0, "centre_eV": -8.57, "lower_mark_eV": -8.6, "upper_mark_eV": -8.5}, "Mn 3d": {"electrons_per_atom": 5.2, "centre_eV": -2.42, "lower_mark_eV": -3.6, "upper_mark_eV": -0.4}, "Cl 3p": {"electrons_per_atom": 5.7, "centre_eV": -1.73, "lower_mark_eV": -3.4, "upper_mark_eV": -0.5}}, "shares_within_0.3_eV_of_the_valence_band_top_percent": {"Cl 3p": 70, "Mn 3d": 28, "the rest": 2}, "shares_within_0.3_eV_of_the_conduction_band_bottom_percent": {"Mn 3d": 78, "Cl 3p": 3, "the rest": 19}, "shares_of_the_highest_filled_state_percent": {"Cl 3p": 74, "Mn 3d": 25, "the rest": 1}, "shares_of_the_lowest_empty_state_percent": {"Mn 3d": 15, "Cl 3p": 3, "the rest": 81}}, "structure": {"cell": {"a": 13.355, "b": 11.948, "c": 7.617, "beta": 112.62}, "sites": [["Rb", "4e", 0, 0.1653, 0.25], ["Li", "4e", 0, 0.8233, 0.25], ["Mn", "8f", 0.1882, 0.4359, 0.1869], ["Cl", "8f", 0.1208, 0.2743, 0.0074], ["Cl", "8f", 0.1207, 0.0579, 0.6708], ["Cl", "8f", 0.1335, 0.4137, 0.4566]], "relaxed_in": "r²SCAN+U+rVV10 (U = 1.7 eV on Mn)", "starting_structure": "a calculated one from the Alexandria database"}, "ground_state": {"method": "r²SCAN+U+rVV10", "program": "our DFT code", "energy_above_hull_meV_per_atom": 100, "magnetic_order": "antiferromagnetic"}, "notes_on_the_results": {"notes": ["The highest energy at which Rb 4p holds most of the states is −8.52 eV, and the next band begins 4.65 eV above that.", "The remaining notes are on the crystal's structure and ground state.", "The crystal's relaxation moved far from the starting structure."]}, "run_times": {"this_property": ["Our DFT code, r²SCAN+U+rVV10 single point with density of states (20 atoms, 36 k-points, 392-point k-mesh for the density of states, spin-polarised): 3.6 min on 16 vCPUs (AMD EPYC)."]}}